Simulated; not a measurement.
{"step": "MoH2(Cp)* → MoH(Cp)* + H*", "abbreviations": {"Cp": "cyclopentadienyl, C5H5"}, "face": "tetragonal MoSi₂(112)", "about": "Part of a network of reactions for the thermal atomic layer deposition of MoSi2 on itself. The slab was cut from the crystal at rev-vdW-DF2's lattice (a = 3.215, c = 7.867 Å), and is 8.3 Å thick, with its lowest 57% of atoms held and Si outermost. In rev-vdW-DF2 it had the lowest surface energy of 19 endings of 9 low-index faces that aren't polar, each in its smallest cell, at chemical potentials midway between those of the film's equilibria with its two neighbouring solids. In rev-vdW-DF2's tests of this slab with Cl, CO and an adatom, a finer k-mesh than the energies' moved an energy of adsorption by up to 0.02 eV (1.8%), a wider cell (where the site was the same) by 0.03 eV (2.3%), and more held layers by 0.09 eV (7.4%), where the percentages are of those energies' mean size. Its outer atoms shift off their symmetric places, in patterns that lie within 0.02 eV a cell of one another. The film is taken to be this form of the crystal, though it may grow in another, or be amorphous.", "method": "Plane-wave PAW DFT in our DFT code. rev-vdW-DF2 made the structures and vibrations, from starts that learned potentials proposed, and r²SCAN+rVV10, optB88-vdW and RPBE are single points on those structures. optB88-vdW is close kin to rev-vdW-DF2, so their agreement shows little, and RPBE has no dispersion, so it binds large fragments too weakly. A star marks what is adsorbed. Each fragment is alone in its cell on a clean face, where a film that grows is crowded and rough. Energies are electronic, with no zero-point energy unless they say so. The slab is Mo24Si60, with its lowest 48 atoms held, in a cell of 1.24 nm² by 25 Å, with a dipole correction. Its k-mesh is 2×2 shifted for structures and 3×3 for energies, which are extrapolated from a Gaussian smearing of 0.2 eV. Each energy had a search for lower electronic states. rev-vdW-DF2's also tested for a magnet, and the other methods have spin only where it found one. Wavenumbers are with the slab held still, so by the reduced mass the stretch of a bond to one of its atoms is too low, by up to about half where that atom is much the lighter. Reactants and products are each at their lowest found, and apart, from runs that aren't among those timed here. Atoms count as bonded within 1.22 times the sum of their covalent radii plus 0.1 Å, and hollows of different stacking aren't told apart.", "search": "The learned potential PET-MAD began 18 scans and 40 guesses with the bonds half made, and refined the lowest, which it also tried at 24 other places. Another learned potential climbed from 32 copies of the lowest tops. DFT tried 4 of the lowest paths, and a lower one may exist. Moves between sites and conformers are taken to be faster than the step. One calculator jumped between all these structures, which is the likely cause of any warning on its trajectory's energy.", "known_errors": ["Against 15 barriers of small molecules on Ru, Rh, Ir and NiAl, derived from measurements (three are those of functionals that match molecular beams, one of them RPBE), the mean absolute error was 0.41 eV (46% of the mean size) in rev-vdW-DF2, 0.50 (55%) in r²SCAN+rVV10, 0.35 (39%) in optB88-vdW and 0.16 (18%) in RPBE. On average rev-vdW-DF2 put the 7 from the gas 0.56 eV (77%) too low, the 5 splittings on the surface 0.29 eV (31%) too low and the 3 recombinations 0.28 eV (22%) too high. In rev-vdW-DF2, 29 differences between them of over 0.2 eV (0.87 on average) were 58% off, and 86% had the right sign. So rev-vdW-DF2 missed our pass mark (0.2 eV and 25%, with differences under 50% off and 85% right in sign). RPBE met it. Trends between faces are barely tested. No measured case had a halogen, a precursor or a large ligand, or was on Mo or a silicide.", "In all 26 whole reactions that were checked against tabulated enthalpies (of metal halides, carbonyls and RuO₄), all four methods put the way from the gaseous precursor to the film too far uphill, by a mean 1.6 to 1.9 eV a molecule (47% to 57% of the mean size). Their spread doesn't show this error, and how it's shared among the steps is unknown.", "A random 162 steps were searched again on PET-MAD alone, about three times as hard and from another seed. In rev-vdW-DF2 its top was over 0.1 eV lower (about 14% of a typical barrier) in 24, and that much higher in 11. Only 10 of the lower ones were converged saddles that lead to the products, and those were at most 0.5 eV lower.", "As a test of the program alone, VASP made r²SCAN+rVV10 single points on the same structures for 1099 steps of smaller fragments without spin. Its barriers differed from our DFT code's by a mean 0.004 eV (0.6% of their mean size), and by at most 0.03."], "outcome": "The top is a saddle that was converged on DFT's forces, with a negative curvature along its mode. DFT relaxations from its two sides gave the structures before and after it. Those could stop at 0.05 eV/Å, so either may be a shelf and no true minimum.", "top_above_the_reactants_eV": {"rev-vdW-DF2": 0.02, "r²SCAN+rVV10": 0.02, "optB88-vdW": 0.02, "RPBE": 0.02, "range": "0.00 eV, of values near zero (0.00 eV without RPBE)"}, "reaction_energy_eV": {"rev-vdW-DF2": -0.96, "r²SCAN+rVV10": -1.1, "optB88-vdW": -1.0, "RPBE": -1.01, "range": "0.14 eV, 14% of their mean size (0.14 eV without RPBE)", "signs": "agree"}, "rates": {"about": "By transition-state theory, at kT/h over the highest in free energy of the top and the two sides, with no tunnelling, diffusion or count of equivalent paths. Where two fragments meet, a constant is per site, and is to be multiplied by both coverages. The adsorbate's atoms vibrate harmonically on a rigid slab, with imaginary modes and those under 50 cm⁻¹ raised to that, which understates the entropy of what is loosely bound.", "°C": [200, 300, 400], "forward": "In every method its free energy only falls, so it's at the theory's ceiling of kT/h, about 1e13 per s.", "backward": {"rev-vdW-DF2_zero_point_change_to_the_top_eV": -0.03, "rev-vdW-DF2_prefactor_over_the_top_at_300_°C_per_s": "6.3e+12", "log10_rate_constant_per_s": {"rev-vdW-DF2": [2.6, 4.4, 5.8], "r²SCAN+rVV10": [1.1, 3.2, 4.7], "optB88-vdW": [2.2, 4.1, 5.5], "RPBE": [2.1, 4.0, 5.4], "range": [1.5, 1.2, 1.1], "range_without_RPBE": [1.5, 1.2, 1.1]}}}, "in_rev-vdW-DF2": {"apart": {"MoH2(Cp)*": "Mo to 1 Mo and 5 Si; H to 1 Si; H to 1 Mo", "MoH(Cp)*": "Mo to 2 Mo and 5 Si; H to 1 Mo", "H*": "H to 1 Si"}, "along_the_path": {"before": {"eV_against_the_top_on_the_structures_mesh": -0.03, "parting_Mo1–H13_Å": 1.9, "bonded": "Mo to 1 Mo and 5 Si; H to 1 Si; H to 1 Mo"}, "top": {"eV_against_the_top_on_the_structures_mesh": 0.0, "parting_Mo1–H13_Å": 2.21, "bonded": "Mo to 2 Mo and 5 Si; H to 1 Si; H to 1 Mo"}, "after": {"eV_against_the_top_on_the_structures_mesh": -0.2, "parting_Mo1–H13_Å": 3.64, "bonded": "Mo to 2 Mo and 5 Si; H to 1 Si; H to 1 Mo and 1 Si"}}, "at_the_top": {"bonds_to_the_slab_Å": {"Mo1–Si(s)": [2.57, 2.66, 2.67, 2.69, 2.81], "Mo1–Mo(s)": [3.25, 3.43], "H12–Si(s)": [1.69], "H13–Mo(s)": [1.8]}, "own_bonds_Å": {"Mo1–C2": 2.34, "Mo1–C4": 2.33, "C2–C4": 1.43, "Mo1–C6": 2.32, "C4–C6": 1.43, "Mo1–C8": 2.29, "C6–C8": 1.43, "Mo1–C10": 2.31, "C2–C10": 1.42, "C8–C10": 1.44, "Mo1–H12": 1.78}, "bader_charge_e": -0.26, "bader_charges_e": {"Mo1": 0.76, "C2": -0.12, "C4": -0.13, "C6": -0.13, "C8": -0.12, "C10": -0.11}, "work_function_eV": {"clean": 4.58, "with_it": 3.73}, "d_band_centre_of_the_bonded_atoms_when_clean_eV": -0.28, "largest_move_of_a_slab_atom_Å": 0.29, "wavenumbers_cm-1": "363i 67 73 81 143 175 183 352 361 376 512 571 583 588 799 806 811 824 834 887 897 975 991 1036 1042 1093 1235 1238 1339 1347 1393 1402 1463 1490 3114 3123 3134 3142 3152", "structure_Å": "Mo1 0.00 0.00 0.97; C2 0.24 -1.38 2.85; H3 0.79 -2.32 2.90; C4 -1.16 -1.24 2.57; H5 -1.84 -2.05 2.33; C6 -1.51 0.14 2.73; H7 -2.52 0.55 2.71; C8 -0.32 0.86 3.07; H9 -0.25 1.93 3.27; C10 0.76 -0.09 3.15; H11 1.79 0.14 3.40; H12 1.42 1.06 1.14; H13 -0.56 2.12 0.69; Si(s) 0.17 0.02 -1.71; Mo(s) -0.60 2.44 -1.08; Mo(s) 2.59 -0.75 -1.15; Si(s) -1.50 -1.64 -0.50; Si(s) 1.84 1.62 -0.40; Si(s) -2.22 0.82 -0.05; Si(s) 0.97 -2.27 0.01"}}, "run_times": ["a search for a fragment's poses with the learned potential PET-MAD (97 atoms): 691 s on 16 vCPUs (AMD EPYC).", "a search for a step's saddles with the learned potential PET-MAD (97 atoms): 945 s on 16 vCPUs (AMD EPYC).", "rev-vdW-DF2 search for a saddle and its ends in our DFT code, with the learned potential PET-MAD choosing the steps, 2 runs (97 atoms): 798 to 1,137 s each on 16 vCPUs (Intel Xeon).", "rev-vdW-DF2 relaxation of a slab in our DFT code (84 atoms): 23 s on 16 vCPUs (AMD EPYC).", "rev-vdW-DF2 single point on a slab in our DFT code, with a search for lower electronic states, 3 runs (84 to 97 atoms): 16 to 225 s each on 16 vCPUs (AMD EPYC).", "r²SCAN+rVV10 single point on a slab in our DFT code, with a search for lower electronic states, 2 runs (84 to 97 atoms): 92 to 191 s each on 16 vCPUs (AMD EPYC, Intel Xeon).", "optB88-vdW single point on a slab in our DFT code, with a search for lower electronic states, 2 runs (84 to 97 atoms): 29 to 71 s each on 16 vCPUs (AMD EPYC, Intel Xeon).", "RPBE single point on a slab in our DFT code, with a search for lower electronic states, 2 runs (84 to 97 atoms): 41 to 138 s each on 16 vCPUs (AMD EPYC, Intel Xeon).", "searches for saddles and their ends with a learned potential, and not DFT (97 atoms): 33 s on one shared H100.", "rev-vdW-DF2 force constants of an adsorbate by finite differences in our DFT code, 3 runs (97 atoms): 422 to 846 s each on 16 vCPUs (AMD EPYC, Intel Xeon)."]}